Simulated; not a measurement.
{"formula": "La3InO", "space_group": "Pm-3m", "property": "surface energy and work function", "of": {"face": "(1 1 0)", "terminations": ["LaInO, with 2 La at 1.79 Å beneath it as cut", "2 La, with LaInO at 1.79 Å beneath it as cut"]}, "method": {"name": "r²SCAN+rVV10 on a slab", "program": "dft", "known_error": "In our r²SCAN tests, work functions were 0.2 eV too low on average and up to 0.7 (37 faces of 16 crystals), and five elements' mean surface energies within 21% of measurement; compounds' are untested."}, "notes": ["The surface stress is rough: in our test on one face of a metal, it went from 0.8 to 1.9 N/m with the mesh and the thickness.", "The cut breaks 16.6 La–In (3.58 Å), 16.6 La–La (3.58 Å) and 5.5 La–O (2.53 Å) bonds per nm², for the two new faces together.", "The slab's two sides differ, so its energy and stress are their means, and any pair of numbers is in the order of the terminations.", "The slab is bare and stoichiometric. A learned potential (PET-OMat) chose its cut and starting positions, from which r²SCAN+rVV10 relaxed it, with its middle held. A reconstruction may have been missed, and no other thickness was tried."], "values": {"mean_surface_energy_J_per_m2": 1.29, "work_function_eV": [2.76, 2.77], "mean_tensile_surface_stress_averaged_over_directions_N_per_m": 1.2, "outer_atoms_move_out_from_slab_middle_A": [{"La": 0.19, "In": -0.28, "O": -0.17}, {"La": -0.07}]}, "structure": {"cell": {"a": 5.062}, "sites": [["La", "3c", 0, 0.5, 0.5], ["In", "1a", 0, 0, 0], ["O", "1b", 0.5, 0.5, 0.5]], "relaxed_in": "r²SCAN+rVV10", "starting_structure": "a calculated one from the Alexandria database", "slab": {"atoms": 15, "thickness_A": 10.7, "surface_cell": {"a": 5.06, "b": 7.16, "gamma": 90.0}}}, "ground_state": {"method": "r²SCAN+rVV10", "program": "dft", "energy_above_hull_meV_per_atom": 0, "magnetic_order": "none"}, "notes_on_the_results": {"notes": ["Another cut of this face gives 1.29 J/m²."]}, "run_times": {"this_property": ["The learned potential PET-OMat, first guess at the structure, which DFT may not use (5 atoms): 9 s on 4 vCPUs (AMD EPYC).", "The learned potential PET-OMat, screening and relaxations of candidate slabs, 3 runs (at most 96 atoms): from 32 s (1 face) to 64 s (7 faces) on 16 vCPUs, summing to 2.3 min.", "r²SCAN+rVV10 relaxation in a fixed cell (15 atoms, 64 k-points, cell with vacuum, 4 steps): 83 s on 4 vCPUs (Intel Xeon 6975P-C).", "r²SCAN+rVV10 single point, 4 runs: from 29 s (5 atoms, 1,573 k-points) to 1.9 min (15 atoms, 121 k-points, cell with vacuum) on 4 vCPUs, summing to 5.0 min.", "r²SCAN+rVV10 relaxation in a fixed cell, 3 runs (cell with vacuum): from 32 s (20 atoms, 36 k-points, 5 steps) to 41 s (15 atoms, 48 k-points, 5 steps) on 16 vCPUs (AMD EPYC), summing to 1.8 min.", "r²SCAN+rVV10 relaxation in a fixed cell (40 atoms, 18 k-points, cell with vacuum, 6 steps): 6 s on one H100 GPU.", "r²SCAN+rVV10 single point, 3 runs (cell with vacuum): from 22 s (20 atoms, 64 k-points) to 2.7 min (40 atoms, 40 k-points) on 16 vCPUs, summing to 3.5 min.", "r²SCAN+rVV10 single point, 3 runs: from 39 s (5 atoms, 1,472 k-points) to 3.7 min (30 atoms, 48 k-points, cell with vacuum) on 4 vCPUs, summing to 5.2 min.", "Together these used 2.8 vCPU-hours and 6 s of an H100.", "These runs were for 5 cuts of its faces together."]}}